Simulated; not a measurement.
{"formula": "Zr5Sn3P", "space_group": "P6_3/mcm", "property": "surface energy and work function", "of": {"face": "(1 0 -1 0)", "termination": "Sn, with Zr at 0.49 Å beneath it as cut"}, "method": {"name": "r²SCAN on a slab", "program": "dft", "known_error": "In our r²SCAN tests, work functions were 0.2 eV too low on average and up to 0.7 (37 faces of 16 crystals), and five elements' mean surface energies within 21% of measurement; compounds' are untested."}, "notes": ["The surface stress is rough: in our test on one face of a metal, it went from 0.8 to 1.9 N/m with the mesh and the thickness.", "The cut breaks 23.4 Zr–Sn (3.01 to 3.02 Å), 15.6 Zr–Zr (3.61 Å) and 7.8 Sn–Sn (3.44 Å) bonds per nm², for the two new faces together.", "The slab is bare and stoichiometric. A learned potential (PET-OMat) chose its cut and starting positions, from which r²SCAN relaxed it. A reconstruction may have been missed, and no other thickness was tried.", "The values leave out spin–orbit coupling."], "structure": {"cell": {"a": 8.602, "c": 5.95}, "sites": [["Zr", "4d", "1/3", "2/3", 0], ["Zr", "6g", 0.25, 0, 0.25], ["Sn", "6g", 0.6004, 0, 0.25], ["P", "2b", 0, 0, 0]], "relaxed_in": "r²SCAN", "starting_structure": "a calculated one from the Materials Project", "slab": {"atoms": 36, "thickness_A": 14.9, "surface_cell": {"a": 5.95, "b": 8.6, "gamma": 90.0}}}, "values": {"surface_energy_J_per_m2": 1.58, "work_function_eV": 4.32, "tensile_surface_stress_averaged_over_directions_N_per_m": 2.8, "outer_atoms_move_out_from_slab_middle_A": {"Sn": 0.05}}, "ground_state": {"method": "r²SCAN", "program": "dft", "energy_above_hull_meV_per_atom": 0, "magnetic_order": "none"}, "run_times": {"this_property": ["The learned potential PET-OMat, first guess at the structure, which DFT may not use (18 atoms): 14 s on 4 vCPUs (AMD EPYC).", "The learned potential PET-OMat, screening and relaxations of candidate slabs, 4 runs (at most 112 atoms): from 60 s (1 face) to 3.3 min (11 faces) on 16 vCPUs (AMD EPYC), summing to 7.5 min.", "r²SCAN relaxation in a fixed cell, 6 runs (cell with vacuum): from 33 s (36 atoms, 35 k-points, 5 steps) to 3.6 min (108 atoms, 12 k-points, 6 steps) on 16 vCPUs (AMD EPYC), summing to 11 min.", "r²SCAN single point, 11 runs: from 19 s (18 atoms, 539 k-points) to 4.0 min (108 atoms, 24 k-points, cell with vacuum) on 16 vCPUs (AMD EPYC), summing to 17 min.", "Together these used 9.5 vCPU-hours.", "These runs were for 6 cuts of its faces together."]}}